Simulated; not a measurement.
{"formula": "Cu3AsSe2S2", "space_group": "C2", "property": "surface energy and work function", "of": {"face": "(0 0 1)", "terminations": ["Cu, with Se at 0.58 Å beneath it as cut", "Se, with Cu at 0.77 Å beneath it as cut"]}, "method": {"name": "r²SCAN on a slab", "program": "dft", "known_error": "In our r²SCAN tests, work functions were 0.2 eV too low on average and up to 0.7 (37 faces of 16 crystals), and five elements' mean surface energies within 21% of measurement; compounds' are untested."}, "notes": ["The surface stress is rough: in our test on one face of a metal, it went from 0.8 to 1.9 N/m with the mesh and the thickness.", "The cut breaks 9.2 Cu–Se (2.40 to 2.43 Å) and 3.1 Cu–S (2.28 Å) bonds per nm², for the two new faces together.", "The slab's two sides differ, so its energy and stress are their means, and any pair of numbers is in the order of the terminations.", "The slab is bare and stoichiometric. A learned potential (PET-OMat) chose its cut and starting positions, from which r²SCAN relaxed it, with its middle held. A reconstruction may have been missed, and no other thickness was tried.", "The remaining notes are on the crystal's structure and ground state.", "r²SCAN puts Cu's and Ag's filled d levels too high, so such a compound's gap is typically 0.6 to 1.1 eV too narrow, and can close."], "caution": "Some of these results are doubtful; see the notes after them.", "structure": {"cell": {"a": 12.012, "b": 5.402, "c": 5.421, "beta": 116.32}, "sites": [["Cu", "2a", 0, 0, 0], ["Cu", "4c", 0.2502, 0.4807, 0.2779], ["As", "2b", 0, 0.4658, 0.5], ["Se", "4c", 0.1302, 0.7299, 0.8806], ["S", "4c", 0.1252, 0.2283, 0.3742]], "relaxed_in": "r²SCAN", "starting_structure": "a calculated one from the Open Quantum Materials Database", "slab": {"atoms": 24, "thickness_A": 14.6, "surface_cell": {"a": 5.4, "b": 6.59, "gamma": 65.8}}}, "values": {"mean_surface_energy_J_per_m2": 0.43, "work_function_eV": [4.49, 5.6], "mean_tensile_surface_stress_averaged_over_directions_N_per_m": 0.0, "outer_atoms_move_out_from_slab_middle_A": [{"Cu": -0.89}, {"Se": -0.05}]}, "ground_state": {"method": "r²SCAN", "program": "dft", "energy_above_hull_meV_per_atom": 24, "magnetic_order": "none"}, "notes_on_the_results": {"notes": ["Relaxing moves Cu atoms by up to 1.0 Å, so the values are of a face that has rearranged, and may no longer end as it was cut.", "Another cut of this face gives 0.37 J/m², as the mean of its two sides.", "Another cut of this face gives 0.38 J/m²."]}, "run_times": {"this_property": ["The learned potential PET-OMat, first guess at the structure, which DFT may not use (8 atoms): 12 s on 4 vCPUs (AMD EPYC).", "The learned potential PET-OMat, screening and relaxations of candidate slabs, 3 runs (at most 112 atoms): from 58 s (1 face) to 3.0 min (15 faces) on 16 vCPUs, summing to 5.0 min.", "r²SCAN relaxation in a fixed cell, 5 runs (cell with vacuum): from 74 s (24 atoms, 49 k-points, 5 steps) to 6.0 min (48 atoms, 24 k-points, 6 steps) on 16 vCPUs, summing to 13 min.", "r²SCAN single point, 9 runs: from 53 s (24 atoms, 100 k-points, cell with vacuum) to 3.3 min (16 atoms, 756 k-points) on 16 vCPUs, summing to 16 min.", "r²SCAN single point (8 atoms, 1,360 k-points): 5.7 min on 4 vCPUs (Intel Xeon Platinum 8175M).", "r²SCAN single point with band energies, 2 runs (48 atoms, cell with vacuum): 3.8 min (50 k-points, bands at 18 k-points) and 4.4 min (54 k-points, bands at 17 k-points) on 16 vCPUs (Intel Xeon).", "Together these used 12 vCPU-hours.", "These runs were for 5 cuts of its faces together."]}}